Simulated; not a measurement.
{"material": "amorphous SiO₂/largely crystalline HfO₂ with an oxide layer of 75% Ho and 25% Nb", "family": "dipole layers between amorphous silica and largely crystalline hafnia", "design": {"dopant": "Nb", "codopant": "Ho", "share": 75}, "added_cations_1e14_per_cm2": {"Ho": 5.44, "Nb": 1.81}, "method": "Learned potentials made this structure. NEP89 quenched the two films, and PET-MAD relaxed them, and then, with every mass set to 25 u, melted the middle of the stack at 5000 K, held it at 3200 K for 4.5 ps, cooled it to 1400 K in 9 ps and then to 100 K, and relaxed it. r²SCAN in our DFT code at 500 eV (PAW, Γ point, dipole correction) then relaxed it for up to 12 steps, towards 0.12 eV/Å. Atoms tagged 0 stayed where the potentials put them, and those tagged 2 moved as one body. The undoped stacks' and crystalline oxides' values were calculated beforehand in our DFT code, with the same PAW files. A threshold shift is the vacuum step of a blank, which is the same stack with a layer of HfO₂, less this stack's. The learned potential is poor for open 4f shells, so it melted Y in place of Ho, and only the DFT relaxation tells the two apart. There Ho is trivalent, with its 4f electrons held in the core, so their levels are left out of the gap.", "check_against_measurements": "This method missed its check: for six elements, differences between mean shifts were 0.32 V off, where 0.25 was allowed and predicting no change gives 0.44. That supports a large change's direction, and not its size. The other quantities are unchecked. No measured shift was compared for Ho. No measured shift was compared for Nb.", "limits": "There is no silicon channel, gate metal or fixed charge, and the layer was put at the interface by hand. The potentials have no explicit long-range electrostatics. PET-MAD's energies favour large dipoles more than r²SCAN's do, so it probably exaggerates differences between layers. The slab's free faces can set its gap. The melt's height is fixed by an assumed volume for each oxide, which the added thickness mostly repeats.", "note": "This is one small glass. Its step scatters from glass to glass by 0.6 to 1.2 V, depending on the layer, so only the mean of many is a prediction. A state's shares are as our DFT code divides it among the atoms, and another division would give other shares.", "caution": "Some of these results are doubtful; see the notes after them.", "zero_of_the_shifts": "The blank only adds HfO₂ to HfO₂, which should shift nothing, yet its vacuum step lies 0.26 ± 0.05 V from that of the stack with no layer, for an unknown cause. So the zero of these shifts is unsure by about that much, and those from the blank were mostly more negative than the measured ones.", "threshold_shift_of_all_cells_V": {"mean": -0.393, "standard_error": 0.077, "cells": 127, "mean_from_the_stack_with_no_layer": -0.137}, "r2SCAN": {"vacuum_step_hafnia_less_silica_eV": -1.665, "slab_gap_eV": 3.241, "highest_filled_state_shares": {"O": 0.95, "Si": 0.0, "Hf": 0.05, "Ho": 0.0, "Nb": 0.0}, "lowest_empty_state_shares": {"O": 0.34, "Si": 0.0, "Hf": 0.06, "Ho": 0.01, "Nb": 0.59}, "threshold_shift_V": -0.279, "largest_force_left_eV_per_angstrom": 0.095, "dopants": {"Ho": {"effective_coordination_number": 5.58, "oxygen_bond_angstrom": 2.258, "share_of_its_oxygens_on_Si": 0.5, "share_of_its_oxygens_on_Hf": 0.46}, "Nb": {"effective_coordination_number": 5.12, "oxygen_bond_angstrom": 1.96, "share_of_its_oxygens_on_Si": 0.17, "share_of_its_oxygens_on_Hf": 0.67}}, "Si_O_Si_bridges": 40, "oxygens_on_one_Si": 16, "O_O_bonds": 0}, "structure_from_the_learned_potentials": {"cell_angstrom": [10.5, 10.5, 30.0], "elements": "O O O O O Si Si O Si Si Si Si O O O O O O Si O O O Si O Si Si O Si Si O O O O O O Si O O O O Si O O O O Si Si Si O O O Si Si Si O O O O O O O Si O O O Si O O Si Si O O Hf Hf O Hf Hf O Hf O O O O O Hf O O O O Hf O O Hf Hf Hf Hf Hf O Hf O O Hf Hf O O O O O O O O Hf O O Hf O Hf O O O O O Hf O O Hf O O O O O Hf O O O O Hf O Hf O O O Hf O Ho Ho Ho O O Nb Ho O O Nb Ho O O O O Ho O O O O O O", "tags": "1110001010101101001111000100110001011100111010110101001111011100011100002121211222111211111221211111222121112222222222212111111221222111211212221111111111111111111111", "positions_angstrom": [[6.946, 0.618, 9.728], [0.891, 8.021, 9.584], [8.688, 10.251, 13.731], [3.056, 2.138, 5.599], [9.836, 2.84, 7.892], [6.588, 8.017, 8.848], [0.667, 4.063, 13.495], [6.633, 6.939, 7.644], [2.514, 8.238, 9.503], [5.746, 5.693, 7.156], [5.554, 5.695, 12.746], [9.728, 3.36, 6.337], [8.949, 10.048, 10.908], [4.543, 1.321, 14.5], [7.892, 8.933, 8.694], [2.289, 1.878, 11.928], [4.562, 0.267, 6.766], [6.863, 2.815, 7.832], [7.851, 6.732, 11.311], [0.25, 3.52, 12.022], [7.694, 1.602, 11.964], [6.712, 7.368, 10.302], [1.737, 2.535, 6.432], [1.404, 1.349, 7.509], [3.181, 6.99, 7.012], [0.327, 6.562, 10.126], [0.522, 5.616, 8.841], [4.098, 9.515, 7.633], [8.822, 0.428, 12.269], [3.454, 9.907, 13.149], [2.936, 9.624, 8.784], [5.341, 8.984, 8.522], [10.031, 4.957, 6.462], [10.327, 1.068, 12.501], [1.696, 6.51, 6.611], [0.774, 2.053, 11.547], [3.069, 8.171, 11.013], [2.587, 7.403, 13.499], [3.284, 7.019, 8.646], [5.412, 4.876, 8.518], [4.866, 0.183, 13.344], [0.457, 1.744, 10.006], [6.914, 5.481, 11.884], [1.871, 3.975, 7.201], [5.619, 6.791, 13.946], [6.883, 3.196, 6.237], [2.786, 6.864, 11.93], [7.41, 3.269, 17.238], [3.531, 8.483, 6.51], [8.696, 3.93, 16.514], [0.426, 2.668, 5.477], [2.657, 8.95, 14.172], [5.512, 3.273, 8.632], [0.095, 1.511, 8.464], [9.262, 6.406, 10.525], [8.237, 7.648, 12.528], [1.406, 6.202, 11.33], [10.063, 5.198, 13.873], [6.562, 4.777, 6.107], [5.147, 1.103, 11.974], [5.094, 4.376, 13.569], [8.337, 10.282, 9.411], [9.449, 0.382, 8.366], [4.343, 6.039, 6.432], [8.344, 2.953, 5.629], [6.39, 1.529, 10.963], [5.714, 2.818, 10.196], [6.608, 8.382, 16.506], [0.892, 5.282, 7.302], [4.426, 1.811, 6.39], [4.299, 2.592, 7.813], [5.72, 2.302, 5.542], [7.43, 1.794, 24.093], [0.48, 3.341, 20.31], [2.178, 0.651, 24.513], [0.446, 8.535, 20.357], [3.93, 1.801, 24.093], [5.823, 9.687, 20.899], [2.302, 0.12, 18.685], [2.174, 5.905, 24.521], [0.427, 3.054, 22.514], [9.178, 8.344, 24.462], [5.649, 6.988, 20.82], [4.064, 3.188, 18.334], [5.711, 5.669, 19.315], [5.682, 0.651, 24.516], [2.556, 1.17, 16.991], [1.799, 7.054, 20.435], [0.276, 10.205, 19.034], [5.881, 0.242, 19.062], [9.268, 1.939, 19.824], [0.425, 5.58, 22.706], [3.925, 7.055, 24.09], [9.848, 5.374, 15.765], [9.178, 9.712, 22.984], [7.581, 3.101, 20.383], [7.202, 8.308, 20.457], [5.719, 4.302, 20.782], [8.528, 8.106, 17.576], [9.181, 4.3, 20.897], [9.175, 5.903, 24.523], [0.427, 1.797, 24.094], [5.679, 9.716, 22.988], [3.589, 8.674, 15.49], [5.677, 5.907, 24.52], [2.204, 9.544, 20.801], [6.052, 9.752, 13.685], [7.737, 9.712, 18.856], [7.43, 0.329, 22.695], [5.677, 3.093, 24.468], [9.178, 3.089, 24.476], [2.177, 9.718, 22.984], [2.174, 8.346, 24.456], [0.426, 8.306, 22.503], [7.428, 7.052, 24.093], [0.426, 0.333, 22.698], [9.177, 4.462, 23.001], [7.437, 3.052, 22.514], [5.674, 8.347, 24.462], [1.252, 9.555, 14.587], [3.928, 8.307, 22.504], [9.198, 9.876, 16.714], [3.792, 2.691, 20.211], [2.292, 4.067, 20.894], [5.202, 8.604, 18.855], [4.477, 2.044, 16.469], [9.092, 9.047, 20.93], [7.432, 8.301, 22.506], [3.926, 5.579, 22.707], [3.946, 0.682, 19.641], [3.931, 0.333, 22.7], [5.677, 4.467, 22.998], [2.179, 3.092, 24.468], [0.567, 2.916, 14.719], [3.352, 3.509, 15.619], [6.015, 1.865, 20.206], [0.426, 7.054, 24.09], [2.197, 4.615, 13.497], [3.711, 7.935, 20.343], [9.176, 0.646, 24.514], [2.774, 8.62, 18.341], [7.429, 5.579, 22.707], [2.174, 4.465, 22.997], [3.929, 3.054, 22.511], [7.378, 8.295, 14.289], [10.366, 0.578, 14.912], [3.673, 5.671, 14.971], [5.092, 0.174, 17.201], [0.703, 4.356, 18.61], [9.311, 0.687, 18.209], [1.745, 6.331, 18.366], [10.249, 7.57, 18.591], [7.585, 1.718, 17.848], [4.8, 8.416, 16.964], [3.606, 2.886, 13.225], [1.289, 5.514, 16.274], [7.415, 6.94, 18.9], [7.128, 4.145, 18.616], [1.79, 1.927, 19.638], [1.545, 3.158, 16.892], [10.321, 1.664, 17.054], [8.882, 7.065, 15.904], [6.125, 3.173, 16.313], [3.803, 6.143, 19.294], [4.521, 6.567, 16.889], [4.149, 5.981, 11.871]]}, "structure_after_r2SCAN": {"cell_angstrom": [10.5, 10.5, 30.0], "elements": "O O O O O Si Si O Si Si Si Si O O O O O O Si O O O Si O Si Si O Si Si O O O O O O Si O O O O Si O O O O Si Si Si O O O Si Si Si O O O O O O O Si O O O Si O O Si Si O O Hf Hf O Hf Hf O Hf O O O O O Hf O O O O Hf O O Hf Hf Hf Hf Hf O Hf O O Hf Hf O O O O O O O O Hf O O Hf O Hf O O O O O Hf O O Hf O O O O O Hf O O O O Hf O Hf O O O Hf O Ho Ho Ho O O Nb Ho O O Nb Ho O O O O Ho O O O O O O", "tags": "1110001010101101001111000100110001011100111010110101001111011100011100002121211222111211111221211111222121112222222222212111111221222111211212221111111111111111111111", "positions_angstrom": [[6.957, 0.63, 9.712], [0.908, 8.033, 9.583], [8.717, 10.234, 13.7], [3.056, 2.138, 5.599], [9.836, 2.84, 7.892], [6.588, 8.017, 8.848], [0.77, 4.03, 13.349], [6.633, 6.939, 7.644], [2.526, 8.243, 9.497], [5.746, 5.693, 7.156], [5.638, 5.658, 12.676], [9.728, 3.36, 6.337], [8.949, 10.024, 10.892], [4.711, 1.288, 14.498], [7.892, 8.933, 8.694], [2.339, 1.864, 11.917], [4.562, 0.267, 6.766], [6.863, 2.815, 7.832], [7.895, 6.736, 11.289], [0.308, 3.502, 11.891], [7.749, 1.616, 11.929], [6.736, 7.393, 10.314], [1.737, 2.535, 6.432], [1.404, 1.349, 7.509], [3.181, 6.99, 7.012], [0.363, 6.572, 10.121], [0.522, 5.616, 8.841], [4.098, 9.515, 7.633], [8.845, 0.419, 12.239], [3.511, 9.979, 13.048], [2.936, 9.624, 8.784], [5.341, 8.984, 8.522], [10.031, 4.957, 6.462], [10.359, 1.049, 12.464], [1.696, 6.51, 6.611], [0.832, 2.01, 11.511], [3.105, 8.205, 10.996], [2.698, 7.456, 13.498], [3.284, 7.019, 8.646], [5.412, 4.876, 8.518], [4.959, 0.173, 13.302], [0.506, 1.685, 9.986], [6.986, 5.448, 11.804], [1.871, 3.975, 7.201], [5.731, 6.704, 13.923], [6.883, 3.196, 6.237], [2.844, 6.905, 11.917], [7.74, 3.215, 17.17], [3.531, 8.483, 6.51], [9.037, 3.891, 16.445], [0.426, 2.668, 5.477], [2.772, 9.031, 14.122], [5.512, 3.273, 8.632], [0.095, 1.511, 8.464], [9.301, 6.431, 10.506], [8.28, 7.604, 12.54], [1.456, 6.236, 11.332], [10.185, 5.177, 13.732], [6.562, 4.777, 6.107], [5.204, 1.149, 11.967], [5.159, 4.304, 13.415], [8.338, 10.281, 9.398], [9.449, 0.382, 8.366], [4.343, 6.039, 6.432], [8.344, 2.953, 5.629], [6.43, 1.558, 10.943], [5.736, 2.84, 10.193], [6.65, 8.264, 16.486], [0.892, 5.282, 7.302], [4.426, 1.811, 6.39], [4.299, 2.592, 7.813], [5.72, 2.302, 5.542], [7.871, 1.735, 24.026], [0.952, 3.354, 20.234], [2.618, 0.592, 24.445], [0.851, 8.467, 20.213], [4.37, 1.742, 24.026], [6.26, 9.629, 20.842], [2.687, 0.185, 18.693], [2.615, 5.845, 24.453], [0.867, 2.995, 22.447], [9.618, 8.285, 24.395], [6.052, 6.944, 20.781], [4.609, 3.148, 18.376], [6.146, 5.588, 19.328], [6.122, 0.591, 24.449], [2.818, 1.361, 17.078], [2.203, 6.989, 20.208], [0.666, 10.18, 18.926], [6.224, 0.183, 18.982], [9.682, 1.907, 19.69], [0.865, 5.52, 22.639], [4.366, 6.995, 24.023], [9.986, 5.426, 15.604], [9.618, 9.653, 22.916], [8.022, 3.02, 20.324], [7.618, 8.263, 20.402], [6.147, 4.215, 20.767], [8.831, 8.064, 17.487], [9.624, 4.245, 20.823], [9.616, 5.843, 24.456], [0.867, 1.738, 24.026], [6.119, 9.656, 22.92], [3.786, 8.996, 15.397], [6.118, 5.847, 24.452], [2.612, 9.457, 20.719], [6.116, 9.667, 13.497], [8.105, 9.657, 18.79], [7.87, 0.27, 22.628], [6.117, 3.034, 24.4], [9.619, 3.03, 24.408], [2.617, 9.659, 22.917], [2.614, 8.286, 24.389], [0.867, 8.246, 22.436], [7.868, 6.992, 24.025], [0.867, 0.273, 22.63], [9.617, 4.402, 22.934], [7.877, 2.993, 22.447], [6.114, 8.288, 24.395], [1.341, 9.565, 14.545], [4.368, 8.247, 22.437], [9.429, 9.829, 16.613], [4.228, 2.646, 20.228], [2.74, 4.079, 20.837], [5.492, 8.626, 18.797], [4.727, 2.114, 16.478], [9.522, 8.988, 20.844], [7.872, 8.242, 22.439], [4.367, 5.52, 22.64], [4.354, 0.654, 19.669], [4.371, 0.273, 22.633], [6.118, 4.408, 22.931], [2.62, 3.033, 24.4], [0.714, 2.848, 14.535], [3.543, 3.522, 15.564], [6.51, 1.751, 20.177], [0.866, 6.994, 24.022], [2.303, 4.564, 13.378], [4.124, 7.881, 20.272], [9.616, 0.587, 24.446], [3.111, 8.677, 18.226], [7.87, 5.519, 22.639], [2.615, 4.406, 22.929], [4.37, 2.995, 22.444], [7.409, 8.271, 14.273], [10.422, 0.544, 14.806], [3.726, 5.625, 14.778], [5.285, 0.21, 17.179], [1.279, 4.277, 18.499], [9.645, 0.617, 18.135], [2.236, 6.306, 18.121], [10.58, 7.554, 18.42], [7.932, 1.662, 17.74], [4.828, 8.449, 16.908], [3.697, 2.792, 13.22], [1.398, 5.491, 16.11], [7.77, 6.89, 18.837], [7.534, 4.08, 18.568], [2.211, 1.838, 19.821], [1.628, 3.163, 16.623], [10.587, 1.573, 16.904], [8.982, 7.083, 15.767], [6.443, 3.165, 16.252], [4.284, 6.135, 19.126], [4.137, 6.699, 16.653], [4.211, 6.036, 11.876]]}, "notes_on_the_results": {"known_limit": "Where our DFT code holds a lanthanide's 4f shell in the core, it uses pslibrary's PAW files with an added f projector. That projector was set by agreement with VASP, so a repeat in VASP isn't wholly independent. "}, "run_times": ["melt and quench of 2 cells with the learned potential PET-MAD, 64 runs (166 atoms): 2,017 to 4,886 s each on 4 vCPUs (AMD EPYC, Intel Xeon).", "r²SCAN relaxation in our DFT code, 128 runs (166 atoms): 128 to 1,450 s each on 16 vCPUs (AMD EPYC, Intel Xeon).", "HSE06 single point in our DFT code, 4 runs (166 atoms): 413 to 630 s each on 16 vCPUs (AMD EPYC)."]}